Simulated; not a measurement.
{"formula": "TiMn4Al3", "space_group": "P4/mmm", "property": "Bader charges", "method": {"name": "r²SCAN, with Bader's analysis of the density", "program": "our DFT code", "known_error": "In our tests on over 100 crystals, our DFT code's and VASP's mean charges of an element differed by 0.01 e in the median, and by about 0.3 e at most, in perchlorates, where our DFT code's match a calculation with all the electrons."}, "notes": ["Sites are numbered by element in the order of the structure's list, and are given only where an element's atoms differ by 0.05 e or more.", "A Bader charge is not an oxidation state: in a salt it's usually smaller, and in an alloy it also counts how the atoms share the space.", "Our own script averages the atoms' charges, and gives any maximum of the density on a bond between two like atoms of a non-metal or metalloid to those atoms.", "Electrons between the atoms, as in an electride, count as an atom's unless the density has a maximum there.", "The remaining notes are on the crystal's structure and ground state.", "r²SCAN can give a metal moments that are too large, or that the real one lacks, and can choose the wrong order.", "r²SCAN's large moments on Mn made several metals' volumes over 5% too large in our tests."], "values": {"mean_charges_e": {"Ti": 1.07, "Mn": -0.63, "Al": 0.49}, "charges_of_unlike_sites_e": {"Mn1": -0.72, "Mn2": -0.54}, "mean_basin_volumes_Å3": {"Ti": 10.8, "Mn": 16.4, "Al": 12.4}}, "structure": {"cell": {"a": 3.095, "c": 11.857}, "sites": [["Ti", "1a", 0, 0, 0], ["Mn", "2h", 0.5, 0.5, 0.1257], ["Mn", "2h", 0.5, 0.5, 0.3765], ["Al", "1b", 0, 0, 0.5], ["Al", "2g", 0, 0, 0.249]], "relaxed_in": "r²SCAN", "starting_structure": "a calculated one from the Alexandria database"}, "ground_state": {"method": "r²SCAN", "program": "our DFT code", "energy_above_hull_meV_per_atom": 52, "magnetic_order": "ferrimagnetic"}, "run_times": {"this_property": ["Our DFT code, r²SCAN single point with Bader charges (8 atoms, 726 k-points, spin-polarised): 50 s on 4 vCPUs (AMD EPYC)."]}}